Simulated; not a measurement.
{"formula": "Ba2YbSbO6", "space_group": "Fm-3m", "property": "effective masses", "method": {"name": "r²SCAN without spin–orbit coupling or phonons, as the bare bands' conductivity masses, averaged over each edge's carriers at 300 K", "program": "The DFT code and BoltzTraP2 26.3.1"}, "notes": ["The distance to the next band is the least at one k-point, among the states within 0.1 eV of the edge.", "The masses are averaged over magnetic domains.", "A density-of-states mass is that of one band with both spins which would hold as many carriers.", "Spin–orbit coupling on its heavy atoms can change the masses markedly.", "The moments are held in their order, which a real crystal may have lost at 300 K. Another order, even of nearly the same energy, can halve or double a heavy mass.", "The remaining notes are on the crystal's structure and ground state.", "r²SCAN binds trivalent Yb too weakly, by about 0.6 eV for each Yb atom beyond its usual error, and divalent YbCl₂ by 0.4, in our tests against measurement. It also puts Yb's filled 4f levels too high, which narrows the gap of a compound of divalent Yb or closes it.", "Beside the open 4f shell of trivalent Ce, Eu or Yb, the gap in r²SCAN usually opens at the 4f levels, and was 4 to 8 times too narrow in our tests on five oxides.", "With spin–orbit coupling a gap in r²SCAN is usually too narrow, so it needn't be nearer the real one than the gap without.", "r²SCAN can choose the wrong magnetic order, or give one to a crystal that really has none."], "caution": "Some of these results are doubtful; see the notes after them.", "values": {"electron_mass_mₑ": 8.0, "electron_density_of_states_mass_mₑ": 5.0, "effective_density_of_conduction_states_at_300_K_per_cm3": 2.8e+20, "conduction_bottom_at": "L", "distance_to_the_next_conduction_band_of_its_spin_eV": 3.75, "distance_to_the_conduction_bottom_of_the_other_spin_eV": 3.21, "hole_mass_mₑ": 3.2, "hole_density_of_states_mass_mₑ": 4.5, "effective_density_of_valence_states_at_300_K_per_cm3": 2.4e+20, "valence_top_at": "L", "distance_to_the_next_valence_band_of_its_spin_eV": 0.06, "distance_to_the_valence_top_of_the_other_spin_eV": 0.48}, "structure": {"cell": {"a": 8.38}, "sites": [["Ba", "8c", 0.25, 0.25, 0.25], ["Yb", "4a", 0, 0, 0], ["Sb", "4b", 0.5, 0.5, 0.5], ["O", "24e", 0.2622, 0, 0]], "relaxed_in": "r²SCAN", "starting_structure": "a measured one from the Crystallography Open Database"}, "ground_state": {"method": "r²SCAN", "program": "dft", "energy_above_hull_meV_per_atom": 0, "magnetic_order": "ferromagnetic", "kind_of_order_is_decided_in_this_method": false}, "notes_on_the_results": {"notes": ["HSE06 leaves no gap, so the real crystal may be a semimetal without these band edges.", "The remaining notes are on the crystal's structure and ground state.", "The magnetic order is undecided, since the lowest states are too close to rank with confidence."], "on_the_method": {"known_error": "We have no test on magnets or on bands as narrow as its electrons' and holes', whose masses depend strongly on the functional, and whose real carriers often hop as small polarons."}}, "run_times": {"this_property": ["r²SCAN single point with band energies, 5 runs (10 atoms, 7×7×7 k-mesh, spin-polarised): from 17 s (bands at 44 k-points) to 31 s (bands at 279 k-points) on 16 vCPUs (AMD EPYC), summing to 1.9 min.", "BoltzTraP2, band interpolation and Boltzmann transport (10 atoms, 10 bands, 361 irreducible k-points): 9 s on 4 vCPUs (Intel Xeon).", "Together these used 32 vCPU-minutes."]}}